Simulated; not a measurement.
{"formula": "Y6AgSe5", "space_group": "C2/m", "property": "Bader charges", "method": {"name": "r²SCAN, with Bader's analysis of the density", "program": "our DFT code", "known_error": "In our tests on over 100 crystals, our DFT code's and VASP's mean charges of an element differed by 0.01 e in the median, and by about 0.3 e at most, in perchlorates, where our DFT code's match a calculation with all the electrons."}, "notes": ["A Bader charge is not an oxidation state: in a salt it's usually smaller, and in an alloy it also counts how the atoms share the space.", "Our own script averages the atoms' charges, and gives any maximum of the density on a bond between two like atoms of a non-metal or metalloid to those atoms.", "Electrons between the atoms, as in an electride, count as an atom's unless the density has a maximum there."], "values": {"mean_charges_e": {"Ag": -2.16, "Y": 1.71, "Se": -1.62}, "mean_basin_volumes_Å3": {"Ag": 35.4, "Y": 16.3, "Se": 31.9}}, "structure": {"cell": {"a": 7.105, "b": 12.316, "c": 7.096, "beta": 109.56}, "sites": [["Ag", "2a", 0, 0, 0], ["Y", "4i", 0.248, 0, 0.7511], ["Y", "8j", 0.253, 0.3342, 0.7538], ["Se", "2d", 0, 0.5, 0.5], ["Se", "4g", 0, 0.3347, 0], ["Se", "4h", 0, 0.1703, 0.5]], "relaxed_in": "r²SCAN", "starting_structure": "a calculated one from the Alexandria database"}, "ground_state": {"method": "r²SCAN", "program": "our DFT code", "energy_above_hull_meV_per_atom": 0, "magnetic_order": "none"}, "run_times": {"this_property": ["Our DFT code, r²SCAN single point with Bader charges (12 atoms, 288 k-points): 21 s on 16 vCPUs (AMD EPYC)."]}}